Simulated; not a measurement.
{"formula": "YRh2Si", "space_group": "P6_3/mmc", "property": "Bader charges", "method": {"name": "r²SCAN, with Bader's analysis of the density", "program": "our DFT code", "known_error": "In our tests on over 100 crystals, our DFT code's and VASP's mean charges of an element differed by 0.01 e in the median, and by about 0.3 e at most, in perchlorates, where our DFT code's match a calculation with all the electrons."}, "notes": ["Sites are numbered by element in the order of the structure's list, and are given only where an element's atoms differ by 0.05 e or more.", "A Bader charge is not an oxidation state: in a salt it's usually smaller, and in an alloy it also counts how the atoms share the space.", "Our own script averages the atoms' charges, and gives any maximum of the density on a bond between two like atoms of a non-metal or metalloid to those atoms.", "Electrons between the atoms, as in an electride, count as an atom's unless the density has a maximum there.", "The remaining notes are on the crystal's structure and ground state.", "A real form can lie above another if it is made at high pressure or temperature. DFT can also misrank two forms, as r²SCAN puts rutile above anatase, and hcp Co above bcc."], "structure": {"cell": {"a": 5.516, "c": 15.04}, "sites": [["Y", "2c", "1/3", "2/3", 0.25], ["Y", "4f", "1/3", "2/3", 0.0365], ["Rh", "12k", 0.1662, 0.3324, 0.6315], ["Si", "2a", 0, 0, 0], ["Si", "2b", 0, 0, 0.25], ["Si", "2d", "1/3", "2/3", 0.75]], "relaxed_in": "r²SCAN", "starting_structure": "a calculated one from the Materials Project"}, "values": {"mean_charges_e": {"Y": 1.69, "Rh": -1.09, "Si": 0.49}, "charges_of_unlike_sites_e": {"Y1": 1.77, "Y2": 1.66, "Si1": 0.01, "Si2": 0.8, "Si3": 0.66}, "mean_basin_volumes_Å3": {"Y": 14.7, "Rh": 19.5, "Si": 12.4}}, "ground_state": {"method": "r²SCAN", "program": "our DFT code", "energy_above_hull_meV_per_atom": 21, "magnetic_order": "none"}, "notes_on_the_results": {"notes": ["The remaining notes are on the crystal's structure and ground state.", "The crystal lies 21 meV per atom above another structure of this formula, one built by analogy with a form of CeRh₂Si, in space group Cmcm."]}, "run_times": {"this_property": ["Our DFT code, r²SCAN single point with Bader charges (24 atoms, 324 k-points): 20 s on 16 vCPUs (AMD EPYC)."]}}